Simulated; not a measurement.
{"material": "amorphous SmTaO₄ on 4H-SiC", "family": "amorphous insulators on GaN and silicon carbide", "design": {"channel": "4H-SiC", "host": "Ta", "guest": "Sm", "share": 0.5, "nitrogen": 0}, "what": "one periodic stack of amorphous SmTaO₄ and 4H-SiC(0001), with two interfaces", "formula": "Sm15Ta15C120H24O72Si120", "method": "Quenched from the melt with the learned potential PET-MAD, and partly relaxed in r²SCAN (our DFT code) with the channel's inner planes held. The barriers use this stack's line-up, HSE06 edges for the channel, and dielectric-dependent PBE0 edges for the vibrating glass. The channel is two mirrored halves, whose backs are capped with hydrogen and face each other across a gap.", "check_against_measurements": {"summary": "Barriers for holes were compared with 18 photoemission values from three groups, mostly of simple oxides on GaN. A change of insulator within one group's values was 0.63 eV off, against 1.03 eV for predicting no change, but among the metal oxides alone it was hardly better than predicting no change. Barriers for electrons failed the same check (1.6 eV off, no better than no change), and oxynitrides, the interface's own dipole and the other properties are unchecked.", "properties": {"barrier for holes": {"bar": "missed, with an error in a change of 0.63 eV, where 0.5 was allowed and predicting no change gives 1.03", "least_change_taken_as_resolved": "0.65 eV"}}, "failed": {"barrier for electrons": "an error in a change of 1.63 eV, against a bar of 0.50 and 1.60 for predicting no change"}}, "known_limit": "Against 12 measured cases on GaN and SiC, ten of this method's conduction edges were within about 0.8 eV, as often high as low. MgO's was about 3 eV too low, and that of an oxide of Al and Ti 1.5 eV too high. So a change in the barrier for electrons between insulators was no better than predicting none. Where our DFT code holds a lanthanide's 4f shell in the core, it uses pslibrary's PAW files with an added f projector. That projector was set by agreement with VASP, so a repeat in VASP isn't wholly independent.", "caveats": ["The learned potential treated Sm as Y. DFT has Sm with its 4f shell in the core, so the edges leave out any 4f levels.", "By our own rule, a cell is partly crystallised if its cations' strongest Bragg peak is over half a perfect crystal's. Glassy ones have 0.15 to 0.4 of it, and some lie between.", "The hybrid's gaps of these glasses can miss those of real films by about 2 eV either way. Silica's is 9.9 eV against a measured 8.9 (Afanas'ev and Stesmans, 2000), and MgO's barriers on GaN are 2.3 eV for holes and 0.1 for electrons, against a measured 1.2 and 2.8 (Supardan and colleagues, 2019)."], "quench_ps": 13.8, "partly_crystallised": false, "strongest_bragg_peak_of_the_cations": 0.38, "barriers_ev": {"electrons": 0.163, "holes": 2.451}, "r2scan_gap_at_one_k_point_ev": 2.325, "largest_force_left_ev_angstrom": 0.176, "structure_from_learned_potential": {"lattice_angstrom": [[9.228, 5.328, 0.0], [-9.228, 5.328, 0.0], [0.0, 0.0, 43.999]], "sites_fractional": [["Si", 0.0016, 0.5007, 0.6224], ["Si", 0.1673, 0.8343, 0.6214], ["Si", 0.0043, 0.9988, 0.6234], ["Si", 0.1694, 0.3323, 0.6221], ["Si", 0.3316, 0.6678, 0.6227], ["Si", 0.3345, 0.1679, 0.6229], ["Si", 0.4951, 0.4979, 0.626], ["Si", 0.6654, 0.8374, 0.6258], ["Si", 0.5034, 0.0029, 0.6228], ["Si", 0.6725, 0.3401, 0.6235], ["Si", 0.8376, 0.6714, 0.6216], ["Si", 0.8348, 0.1685, 0.6228], ["C", 0.1662, 0.667, 0.6081], ["C", 0.3365, 0.0024, 0.6089], ["C", 0.1683, 0.1661, 0.6081], ["C", 0.3344, 0.501, 0.6087], ["C", 0.5009, 0.8352, 0.6089], ["C", 0.5024, 0.3363, 0.61], ["C", 0.6643, 0.6677, 0.6115], ["C", 0.8346, 0.0002, 0.6101], ["C", 0.6693, 0.1709, 0.6089], ["C", 0.8363, 0.5032, 0.6079], ["C", 0.0018, 0.8349, 0.6071], ["C", 0.0017, 0.3335, 0.6087], ["Si", 0.1663, 0.6665, 0.5655], ["Si", 0.3341, 0.0006, 0.5657], ["Si", 0.1667, 0.1663, 0.5655], ["Si", 0.334, 0.5002, 0.5659], ["Si", 0.5004, 0.8337, 0.566], ["Si", 0.5005, 0.3343, 0.5663], ["Si", 0.6653, 0.6667, 0.5668], ["Si", 0.8333, 0.9996, 0.5664], ["Si", 0.6671, 0.1676, 0.5658], ["Si", 0.8339, 0.5005, 0.5654], ["Si", 0.0002, 0.8336, 0.5651], ["Si", 0.0002, 0.3332, 0.5657], ["C", 0.1667, 0.5, 0.5514], ["C", 0.3333, 0.8333, 0.5514], ["C", 0.1667, 1.0, 0.5514], ["C", 0.3333, 0.3333, 0.5514], ["C", 0.5, 0.6667, 0.5514], ["C", 0.5, 0.1667, 0.5514], ["C", 0.6667, 0.5, 0.5514], ["C", 0.8333, 0.8333, 0.5514], ["C", 0.6667, 1.0, 0.5514], ["C", 0.8333, 0.3333, 0.5514], ["C", 0.0, 0.6667, 0.5514], ["C", 0.0, 0.1667, 0.5514], ["Si", 0.1667, 0.5, 0.5084], ["Si", 0.3333, 0.8333, 0.5084], ["Si", 0.1667, 1.0, 0.5084], ["Si", 0.3333, 0.3333, 0.5084], ["Si", 0.5, 0.6667, 0.5084], ["Si", 0.5, 0.1667, 0.5084], ["Si", 0.6667, 0.5, 0.5084], ["Si", 0.8333, 0.8333, 0.5084], ["Si", 0.6667, 1.0, 0.5084], ["Si", 0.8333, 0.3333, 0.5084], ["Si", 0.0, 0.6667, 0.5084], ["Si", 0.0, 0.1667, 0.5084], ["C", 0.1667, 0.6667, 0.4941], ["C", 0.3333, 0.0, 0.4941], ["C", 0.1667, 0.1667, 0.4941], ["C", 0.3333, 0.5, 0.4941], ["C", 0.5, 0.8333, 0.4941], ["C", 0.5, 0.3333, 0.4941], ["C", 0.6667, 0.6667, 0.4941], ["C", 0.8333, 0.0, 0.4941], ["C", 0.6667, 0.1667, 0.4941], ["C", 0.8333, 0.5, 0.4941], ["C", 0.0, 0.8333, 0.4941], ["C", 0.0, 0.3333, 0.4941], ["Si", 0.1667, 0.6667, 0.4512], ["Si", 0.3333, 0.0, 0.4512], ["Si", 0.1667, 0.1667, 0.4512], ["Si", 0.3333, 0.5, 0.4512], ["Si", 0.5, 0.8333, 0.4512], ["Si", 0.5, 0.3333, 0.4512], ["Si", 0.6667, 0.6667, 0.4512], ["Si", 0.8333, 0.0, 0.4512], ["Si", 0.6667, 0.1667, 0.4512], ["Si", 0.8333, 0.5, 0.4512], ["Si", 0.0, 0.8333, 0.4512], ["Si", 0.0, 0.3333, 0.4512], ["C", 1.0, 0.5, 0.437], ["C", 0.1667, 0.8333, 0.437], ["C", 0.0, 0.0, 0.437], ["C", 0.1667, 0.3333, 0.437], ["C", 0.3333, 0.6667, 0.437], ["C", 0.3333, 0.1667, 0.437], ["C", 0.5, 0.5, 0.437], ["C", 0.6667, 0.8333, 0.437], ["C", 0.5, 1.0, 0.437], ["C", 0.6667, 0.3333, 0.437], ["C", 0.8333, 0.6667, 0.437], ["C", 0.8333, 0.1667, 0.437], ["Si", 1.0, 0.5, 0.3939], ["Si", 0.1667, 0.8333, 0.3939], ["Si", 0.0, 0.0, 0.3939], ["Si", 0.1667, 0.3333, 0.3939], ["Si", 0.3333, 0.6667, 0.3939], ["Si", 0.3333, 0.1667, 0.3939], ["Si", 0.5, 0.5, 0.3939], ["Si", 0.6667, 0.8333, 0.3939], ["Si", 0.5, 1.0, 0.3939], ["Si", 0.6667, 0.3333, 0.3939], ["Si", 0.8333, 0.6667, 0.3939], ["Si", 0.8333, 0.1667, 0.3939], ["C", 0.1667, 0.6667, 0.3796], ["C", 0.3333, 0.0, 0.3796], ["C", 0.1667, 0.1667, 0.3796], ["C", 0.3333, 0.5, 0.3796], ["C", 0.5, 0.8333, 0.3796], ["C", 0.5, 0.3333, 0.3796], ["C", 0.6667, 0.6667, 0.3796], ["C", 0.8333, 0.0, 0.3796], ["C", 0.6667, 0.1667, 0.3796], ["C", 0.8333, 0.5, 0.3796], ["C", 0.0, 0.8333, 0.3796], ["C", 0.0, 0.3333, 0.3796], ["H", 0.1667, 0.6667, 0.3553], ["H", 0.3333, 0.0, 0.3553], ["H", 0.1667, 0.1667, 0.3553], ["H", 0.3333, 0.5, 0.3553], ["H", 0.5, 0.8333, 0.3553], ["H", 0.5, 0.3333, 0.3553], ["H", 0.6667, 0.6667, 0.3553], ["H", 0.8333, 0.0, 0.3553], ["H", 0.6667, 0.1667, 0.3553], ["H", 0.8333, 0.5, 0.3553], ["H", 0.0, 0.8333, 0.3553], ["H", 0.0, 0.3333, 0.3553], ["Si", 0.9961, 0.5023, 0.999], ["Si", 0.1613, 0.8374, 0.0011], ["Si", 0.0004, 0.004, 0.001], ["Si", 0.1637, 0.3358, 0.9998], ["Si", 0.3287, 0.6714, 0.9984], ["Si", 0.332, 0.173, 0.001], ["Si", 0.4972, 0.507, 0.0008], ["Si", 0.6611, 0.8387, 0.0002], ["Si", 0.4887, 0.9992, 0.9976], ["Si", 0.6628, 0.3352, 0.9999], ["Si", 0.8276, 0.6687, 0.9996], ["Si", 0.8293, 0.172, 0.9983], ["C", 0.1617, 0.6689, 0.0136], ["C", 0.3292, 0.0044, 0.0144], ["C", 0.1655, 0.1713, 0.0147], ["C", 0.3279, 0.5035, 0.0138], ["C", 0.4934, 0.8367, 0.0137], ["C", 0.4987, 0.3378, 0.0143], ["C", 0.6639, 0.6718, 0.0149], ["C", 0.8328, 0.0062, 0.0135], ["C", 0.6598, 0.1656, 0.0128], ["C", 0.8302, 0.5014, 0.0137], ["C", 0.9951, 0.8351, 0.0147], ["C", 0.9974, 0.3361, 0.0134], ["Si", 0.1657, 0.6667, 0.0568], ["Si", 0.3332, 0.0008, 0.0572], ["Si", 0.1666, 0.1676, 0.0575], ["Si", 0.3322, 0.5009, 0.0569], ["Si", 0.4985, 0.8339, 0.0567], ["Si", 0.5001, 0.334, 0.0573], ["Si", 0.6664, 0.6677, 0.0572], ["Si", 0.8333, 0.0014, 0.0568], ["Si", 0.6652, 0.1657, 0.0564], ["Si", 0.833, 0.5003, 0.0569], ["Si", 0.9989, 0.8334, 0.0574], ["Si", 0.9996, 0.3338, 0.0568], ["C", 0.1667, 0.5, 0.0714], ["C", 0.3333, 0.8333, 0.0714], ["C", 0.1667, 1.0, 0.0714], ["C", 0.3333, 0.3333, 0.0714], ["C", 0.5, 0.6667, 0.0714], ["C", 0.5, 0.1667, 0.0714], ["C", 0.6667, 0.5, 0.0714], ["C", 0.8333, 0.8333, 0.0714], ["C", 0.6667, 1.0, 0.0714], ["C", 0.8333, 0.3333, 0.0714], ["C", 0.0, 0.6667, 0.0714], ["C", 0.0, 0.1667, 0.0714], ["Si", 0.1667, 0.5, 0.1145], ["Si", 0.3333, 0.8333, 0.1145], ["Si", 0.1667, 1.0, 0.1145], ["Si", 0.3333, 0.3333, 0.1145], ["Si", 0.5, 0.6667, 0.1145], ["Si", 0.5, 0.1667, 0.1145], ["Si", 0.6667, 0.5, 0.1145], ["Si", 0.8333, 0.8333, 0.1145], ["Si", 0.6667, 1.0, 0.1145], ["Si", 0.8333, 0.3333, 0.1145], ["Si", 0.0, 0.6667, 0.1145], ["Si", 0.0, 0.1667, 0.1145], ["C", 0.1667, 0.6667, 0.1288], ["C", 0.3333, 0.0, 0.1288], ["C", 0.1667, 0.1667, 0.1288], ["C", 0.3333, 0.5, 0.1288], ["C", 0.5, 0.8333, 0.1288], ["C", 0.5, 0.3333, 0.1288], ["C", 0.6667, 0.6667, 0.1288], ["C", 0.8333, 0.0, 0.1288], ["C", 0.6667, 0.1667, 0.1288], ["C", 0.8333, 0.5, 0.1288], ["C", 0.0, 0.8333, 0.1288], ["C", 0.0, 0.3333, 0.1288], ["Si", 0.1667, 0.6667, 0.1717], ["Si", 0.3333, 0.0, 0.1717], ["Si", 0.1667, 0.1667, 0.1717], ["Si", 0.3333, 0.5, 0.1717], ["Si", 0.5, 0.8333, 0.1717], ["Si", 0.5, 0.3333, 0.1717], ["Si", 0.6667, 0.6667, 0.1717], ["Si", 0.8333, 0.0, 0.1717], ["Si", 0.6667, 0.1667, 0.1717], ["Si", 0.8333, 0.5, 0.1717], ["Si", 0.0, 0.8333, 0.1717], ["Si", 0.0, 0.3333, 0.1717], ["C", 1.0, 0.5, 0.1859], ["C", 0.1667, 0.8333, 0.1859], ["C", 0.0, 0.0, 0.1859], ["C", 0.1667, 0.3333, 0.1859], ["C", 0.3333, 0.6667, 0.1859], ["C", 0.3333, 0.1667, 0.1859], ["C", 0.5, 0.5, 0.1859], ["C", 0.6667, 0.8333, 0.1859], ["C", 0.5, 1.0, 0.1859], ["C", 0.6667, 0.3333, 0.1859], ["C", 0.8333, 0.6667, 0.1859], ["C", 0.8333, 0.1667, 0.1859], ["Si", 1.0, 0.5, 0.2289], ["Si", 0.1667, 0.8333, 0.2289], ["Si", 0.0, 0.0, 0.2289], ["Si", 0.1667, 0.3333, 0.2289], ["Si", 0.3333, 0.6667, 0.2289], ["Si", 0.3333, 0.1667, 0.2289], ["Si", 0.5, 0.5, 0.2289], ["Si", 0.6667, 0.8333, 0.2289], ["Si", 0.5, 1.0, 0.2289], ["Si", 0.6667, 0.3333, 0.2289], ["Si", 0.8333, 0.6667, 0.2289], ["Si", 0.8333, 0.1667, 0.2289], ["C", 0.1667, 0.6667, 0.2432], ["C", 0.3333, 0.0, 0.2432], ["C", 0.1667, 0.1667, 0.2432], ["C", 0.3333, 0.5, 0.2432], ["C", 0.5, 0.8333, 0.2432], ["C", 0.5, 0.3333, 0.2432], ["C", 0.6667, 0.6667, 0.2432], ["C", 0.8333, 0.0, 0.2432], ["C", 0.6667, 0.1667, 0.2432], ["C", 0.8333, 0.5, 0.2432], ["C", 0.0, 0.8333, 0.2432], ["C", 0.0, 0.3333, 0.2432], ["H", 0.1667, 0.6667, 0.2676], ["H", 0.3333, 0.0, 0.2676], ["H", 0.1667, 0.1667, 0.2676], ["H", 0.3333, 0.5, 0.2676], ["H", 0.5, 0.8333, 0.2676], ["H", 0.5, 0.3333, 0.2676], ["H", 0.6667, 0.6667, 0.2676], ["H", 0.8333, 0.0, 0.2676], ["H", 0.6667, 0.1667, 0.2676], ["H", 0.8333, 0.5, 0.2676], ["H", 0.0, 0.8333, 0.2676], ["H", 0.0, 0.3333, 0.2676], ["O", 0.8331, 0.1257, 0.8609], ["Ta", 0.3255, 0.2992, 0.6921], ["O", 0.0858, 0.9313, 0.8137], ["O", 0.7364, 0.5859, 0.8567], ["O", 0.3336, 0.1768, 0.6602], ["O", 0.495, 0.5735, 0.8455], ["Sm", 0.9851, 0.0957, 0.8078], ["Ta", 0.9895, 0.7343, 0.7998], ["O", 0.5261, 0.0146, 0.6601], ["O", 0.8971, 0.8229, 0.8887], ["O", 0.4698, 0.4831, 0.6641], ["O", 0.393, 0.2693, 0.8379], ["O", 0.9099, 0.4348, 0.7163], ["O", 0.611, 0.6335, 0.9074], ["O", 0.6173, 0.1402, 0.7163], ["O", 0.7618, 0.467, 0.9124], ["O", 0.8174, 0.1705, 0.7983], ["Ta", 0.8209, 0.3408, 0.9333], ["O", 0.493, 0.1295, 0.7735], ["Sm", 0.6447, 0.3298, 0.7422], ["O", 0.4924, 0.5086, 0.9644], ["Sm", 0.5949, 0.4547, 0.8177], ["O", 0.1403, 0.1386, 0.7068], ["O", 0.0179, 0.9854, 0.6597], ["O", 0.9501, 0.8759, 0.721], ["O", 0.8641, 0.1162, 0.7148], ["O", 0.6912, 0.1781, 0.9071], ["Sm", 0.268, 0.3692, 0.8559], ["O", 0.801, 0.8802, 0.8389], ["O", 0.8244, 0.673, 0.9629], ["O", 0.9927, 0.4889, 0.6598], ["O", 0.2448, 0.038, 0.9107], ["Sm", 0.2673, 0.4296, 0.771], ["O", 0.1073, 0.1798, 0.7651], ["O", 0.1496, 0.7878, 0.7681], ["O", 0.7143, 0.522, 0.7144], ["O", 0.5603, 0.8735, 0.7169], ["Sm", 0.4429, 0.6587, 0.6944], ["O", 0.6963, 0.368, 0.6607], ["O", 0.2675, 0.8374, 0.8436], ["O", 0.0993, 0.1169, 0.8556], ["Sm", 0.0233, 0.3338, 0.6911], ["Ta", 0.1768, 0.1761, 0.9361], ["O", 0.2964, 0.3248, 0.9078], ["Ta", 0.6623, 0.7081, 0.8683], ["Ta", 0.8397, 0.5282, 0.6857], ["O", 0.0262, 0.7005, 0.7056], ["Sm", 0.6398, 0.7758, 0.7936], ["O", 0.9894, 0.489, 0.9611], ["O", 0.5498, 0.926, 0.7867], ["O", 0.6537, 0.8496, 0.6633], ["O", 0.2783, 0.4335, 0.7144], ["Ta", 0.2934, 0.9074, 0.9303], ["O", 0.3271, 0.1859, 0.9629], ["Sm", 0.1845, 0.5375, 0.9262], ["O", 0.2549, 0.5653, 0.874], ["O", 0.9902, 0.6113, 0.8312], ["O", 0.5548, 0.0929, 0.8443], ["O", 0.3101, 0.6288, 0.8067], ["O", 0.0183, 0.0127, 0.9634], ["O", 0.1686, 0.8434, 0.658], ["O", 0.7046, 0.336, 0.7998], ["O", 0.7098, 0.907, 0.8958], ["O", 0.841, 0.9484, 0.7701], ["O", 0.3158, 0.6729, 0.9615], ["O", 0.4445, 0.3003, 0.7217], ["O", 0.9989, 0.1028, 0.9128], ["Sm", 0.9366, 0.6176, 0.8837], ["O", 0.1239, 0.3368, 0.816], ["O", 0.1609, 0.322, 0.961], ["O", 0.2753, 0.6888, 0.7294], ["O", 0.92, 0.5598, 0.7713], ["O", 0.504, 0.5384, 0.782], ["Ta", 0.1058, 0.9145, 0.6911], ["O", 0.0825, 0.454, 0.7601], ["Ta", 0.6644, 0.0315, 0.6898], ["Ta", 0.6242, 0.0242, 0.88], ["O", 0.3243, 0.6666, 0.6592], ["O", 0.4408, 0.9287, 0.8989], ["O", 0.5443, 0.8314, 0.8508], ["O", 0.1723, 0.3255, 0.6591], ["O", 0.7982, 0.6908, 0.7977], ["Ta", 0.6186, 0.1166, 0.8028], ["O", 0.4535, 0.9905, 0.9605], ["O", 0.8306, 0.1688, 0.6608], ["O", 0.8529, 0.6756, 0.6588], ["O", 0.2702, 0.977, 0.7137], ["Ta", 0.3406, 0.7136, 0.844], ["O", 0.158, 0.7288, 0.9108], ["O", 0.829, 0.1992, 0.9613], ["O", 0.1655, 0.8503, 0.9641], ["Sm", 0.5474, 0.4219, 0.9296], ["Ta", 0.0788, 0.6197, 0.7405], ["Sm", 0.8086, 0.8323, 0.937], ["O", 0.6622, 0.8529, 0.964], ["Sm", 0.2671, 0.041, 0.849], ["O", 0.6647, 0.338, 0.9621], ["Ta", 0.9678, 0.0454, 0.7367], ["Sm", 0.4049, 0.9304, 0.7432], ["O", 0.9713, 0.4224, 0.9035], ["Ta", 0.9133, 0.0128, 0.8749], ["Sm", 0.9558, 0.4106, 0.8025]]}, "structure_after_r2scan": {"lattice_angstrom": [[9.228, 5.328, 0.0], [-9.228, 5.328, 0.0], [0.0, 0.0, 43.999]], "sites_fractional": [["Si", 0.0005, 0.4979, 0.6227], ["Si", 0.1686, 0.8298, 0.62], ["Si", 0.0049, 0.9971, 0.6221], ["Si", 0.17, 0.3317, 0.6214], ["Si", 0.3314, 0.6649, 0.6219], ["Si", 0.3341, 0.1652, 0.6222], ["Si", 0.4949, 0.4937, 0.625], ["Si", 0.666, 0.8365, 0.6255], ["Si", 0.5018, 0.9996, 0.6224], ["Si", 0.6698, 0.3358, 0.6223], ["Si", 0.8386, 0.6684, 0.6221], ["Si", 0.834, 0.1662, 0.6231], ["C", 0.1654, 0.6628, 0.6074], ["C", 0.3357, 0.9999, 0.6084], ["C", 0.1683, 0.1649, 0.6077], ["C", 0.3352, 0.4992, 0.6081], ["C", 0.5007, 0.8331, 0.6086], ["C", 0.5014, 0.3329, 0.6091], ["C", 0.6657, 0.6658, 0.6119], ["C", 0.8353, 0.9991, 0.61], ["C", 0.6685, 0.1678, 0.6088], ["C", 0.8354, 0.5008, 0.6079], ["C", 0.0016, 0.8317, 0.6069], ["C", 0.0011, 0.3314, 0.6089], ["Si", 0.1659, 0.6653, 0.5651], ["Si", 0.3341, 0.0003, 0.5655], ["Si", 0.1668, 0.1662, 0.5653], ["Si", 0.3341, 0.4999, 0.5656], ["Si", 0.5004, 0.8333, 0.5659], ["Si", 0.5001, 0.3336, 0.5659], ["Si", 0.6658, 0.6664, 0.5668], ["Si", 0.8334, 0.9996, 0.5663], ["Si", 0.6671, 0.1669, 0.5657], ["Si", 0.8339, 0.5003, 0.5654], ["Si", 0.9999, 0.8328, 0.5649], ["Si", 0.9999, 0.3329, 0.5658], ["C", 0.1667, 0.5, 0.5514], ["C", 0.3333, 0.8333, 0.5514], ["C", 0.1667, 1.0, 0.5514], ["C", 0.3333, 0.3333, 0.5514], ["C", 0.5, 0.6667, 0.5514], ["C", 0.5, 0.1667, 0.5514], ["C", 0.6667, 0.5, 0.5514], ["C", 0.8333, 0.8333, 0.5514], ["C", 0.6667, 1.0, 0.5514], ["C", 0.8333, 0.3333, 0.5514], ["C", 0.0, 0.6667, 0.5514], ["C", 0.0, 0.1667, 0.5514], ["Si", 0.1667, 0.5, 0.5084], ["Si", 0.3333, 0.8333, 0.5084], ["Si", 0.1667, 1.0, 0.5084], ["Si", 0.3333, 0.3333, 0.5084], ["Si", 0.5, 0.6667, 0.5084], ["Si", 0.5, 0.1667, 0.5084], ["Si", 0.6667, 0.5, 0.5084], ["Si", 0.8333, 0.8333, 0.5084], ["Si", 0.6667, 1.0, 0.5084], ["Si", 0.8333, 0.3333, 0.5084], ["Si", 0.0, 0.6667, 0.5084], ["Si", 0.0, 0.1667, 0.5084], ["C", 0.1667, 0.6667, 0.4941], ["C", 0.3333, 0.0, 0.4941], ["C", 0.1667, 0.1667, 0.4941], ["C", 0.3333, 0.5, 0.4941], ["C", 0.5, 0.8333, 0.4941], ["C", 0.5, 0.3333, 0.4941], ["C", 0.6667, 0.6667, 0.4941], ["C", 0.8333, 0.0, 0.4941], ["C", 0.6667, 0.1667, 0.4941], ["C", 0.8333, 0.5, 0.4941], ["C", 0.0, 0.8333, 0.4941], ["C", 0.0, 0.3333, 0.4941], ["Si", 0.1667, 0.6667, 0.4512], ["Si", 0.3333, 0.0, 0.4512], ["Si", 0.1667, 0.1667, 0.4512], ["Si", 0.3333, 0.5, 0.4512], ["Si", 0.5, 0.8333, 0.4512], ["Si", 0.5, 0.3333, 0.4512], ["Si", 0.6667, 0.6667, 0.4512], ["Si", 0.8333, 0.0, 0.4512], ["Si", 0.6667, 0.1667, 0.4512], ["Si", 0.8333, 0.5, 0.4512], ["Si", 0.0, 0.8333, 0.4512], ["Si", 0.0, 0.3333, 0.4512], ["C", 1.0, 0.5, 0.437], ["C", 0.1667, 0.8333, 0.437], ["C", 0.0, 0.0, 0.437], ["C", 0.1667, 0.3333, 0.437], ["C", 0.3333, 0.6667, 0.437], ["C", 0.3333, 0.1667, 0.437], ["C", 0.5, 0.5, 0.437], ["C", 0.6667, 0.8333, 0.437], ["C", 0.5, 1.0, 0.437], ["C", 0.6667, 0.3333, 0.437], ["C", 0.8333, 0.6667, 0.437], ["C", 0.8333, 0.1667, 0.437], ["Si", 1.0, 0.5, 0.3939], ["Si", 0.1667, 0.8333, 0.3939], ["Si", 0.0, 0.0, 0.3939], ["Si", 0.1667, 0.3333, 0.3939], ["Si", 0.3333, 0.6667, 0.3939], ["Si", 0.3333, 0.1667, 0.3939], ["Si", 0.5, 0.5, 0.3939], ["Si", 0.6667, 0.8333, 0.3939], ["Si", 0.5, 1.0, 0.3939], ["Si", 0.6667, 0.3333, 0.3939], ["Si", 0.8333, 0.6667, 0.3939], ["Si", 0.8333, 0.1667, 0.3939], ["C", 0.1667, 0.6667, 0.3796], ["C", 0.3333, 0.0, 0.3796], ["C", 0.1667, 0.1667, 0.3796], ["C", 0.3333, 0.5, 0.3796], ["C", 0.5, 0.8333, 0.3796], ["C", 0.5, 0.3333, 0.3796], ["C", 0.6667, 0.6667, 0.3796], ["C", 0.8333, 0.0, 0.3796], ["C", 0.6667, 0.1667, 0.3796], ["C", 0.8333, 0.5, 0.3796], ["C", 0.0, 0.8333, 0.3796], ["C", 0.0, 0.3333, 0.3796], ["H", 0.1667, 0.6667, 0.3553], ["H", 0.3333, 0.0, 0.3553], ["H", 0.1667, 0.1667, 0.3553], ["H", 0.3333, 0.5, 0.3553], ["H", 0.5, 0.8333, 0.3553], ["H", 0.5, 0.3333, 0.3553], ["H", 0.6667, 0.6667, 0.3553], ["H", 0.8333, 0.0, 0.3553], ["H", 0.6667, 0.1667, 0.3553], ["H", 0.8333, 0.5, 0.3553], ["H", 0.0, 0.8333, 0.3553], ["H", 0.0, 0.3333, 0.3553], ["Si", 0.9994, 0.4991, 0.9999], ["Si", 0.1625, 0.8338, 0.0013], ["Si", 0.0042, 0.0022, 0.0021], ["Si", 0.1655, 0.3318, 0.0003], ["Si", 0.3314, 0.6711, 0.9987], ["Si", 0.3359, 0.1707, 0.0017], ["Si", 0.4975, 0.5044, 0.0004], ["Si", 0.6625, 0.8349, 0.0004], ["Si", 0.4937, 0.9973, 0.999], ["Si", 0.6676, 0.3319, 0.0005], ["Si", 0.8269, 0.6621, 1.0], ["Si", 0.8325, 0.1675, 0.9996], ["C", 0.1641, 0.6672, 0.014], ["C", 0.3312, 0.0013, 0.0145], ["C", 0.169, 0.1693, 0.0154], ["C", 0.3291, 0.5018, 0.0137], ["C", 0.4963, 0.8344, 0.0143], ["C", 0.5024, 0.3367, 0.0142], ["C", 0.6642, 0.6681, 0.0149], ["C", 0.8349, 0.0021, 0.0139], ["C", 0.6631, 0.1629, 0.0136], ["C", 0.833, 0.4987, 0.0143], ["C", 0.9957, 0.8311, 0.0146], ["C", 1.0, 0.3328, 0.0141], ["Si", 0.1661, 0.6664, 0.057], ["Si", 0.3333, 0.0001, 0.0574], ["Si", 0.1671, 0.1674, 0.0579], ["Si", 0.3323, 0.5007, 0.0569], ["Si", 0.499, 0.8333, 0.057], ["Si", 0.5009, 0.3341, 0.0572], ["Si", 0.6662, 0.6668, 0.0572], ["Si", 0.8336, 0.0005, 0.057], ["Si", 0.6656, 0.1652, 0.0569], ["Si", 0.8334, 0.4998, 0.0571], ["Si", 0.9987, 0.8323, 0.0574], ["Si", 0.0002, 0.3332, 0.0571], ["C", 0.1667, 0.5, 0.0714], ["C", 0.3333, 0.8333, 0.0714], ["C", 0.1667, 1.0, 0.0714], ["C", 0.3333, 0.3333, 0.0714], ["C", 0.5, 0.6667, 0.0714], ["C", 0.5, 0.1667, 0.0714], ["C", 0.6667, 0.5, 0.0714], ["C", 0.8333, 0.8333, 0.0714], ["C", 0.6667, 1.0, 0.0714], ["C", 0.8333, 0.3333, 0.0714], ["C", 0.0, 0.6667, 0.0714], ["C", 0.0, 0.1667, 0.0714], ["Si", 0.1667, 0.5, 0.1145], ["Si", 0.3333, 0.8333, 0.1145], ["Si", 0.1667, 1.0, 0.1145], ["Si", 0.3333, 0.3333, 0.1145], ["Si", 0.5, 0.6667, 0.1145], ["Si", 0.5, 0.1667, 0.1145], ["Si", 0.6667, 0.5, 0.1145], ["Si", 0.8333, 0.8333, 0.1145], ["Si", 0.6667, 1.0, 0.1145], ["Si", 0.8333, 0.3333, 0.1145], ["Si", 0.0, 0.6667, 0.1145], ["Si", 0.0, 0.1667, 0.1145], ["C", 0.1667, 0.6667, 0.1288], ["C", 0.3333, 0.0, 0.1288], ["C", 0.1667, 0.1667, 0.1288], ["C", 0.3333, 0.5, 0.1288], ["C", 0.5, 0.8333, 0.1288], ["C", 0.5, 0.3333, 0.1288], ["C", 0.6667, 0.6667, 0.1288], ["C", 0.8333, 0.0, 0.1288], ["C", 0.6667, 0.1667, 0.1288], ["C", 0.8333, 0.5, 0.1288], ["C", 0.0, 0.8333, 0.1288], ["C", 0.0, 0.3333, 0.1288], ["Si", 0.1667, 0.6667, 0.1717], ["Si", 0.3333, 0.0, 0.1717], ["Si", 0.1667, 0.1667, 0.1717], ["Si", 0.3333, 0.5, 0.1717], ["Si", 0.5, 0.8333, 0.1717], ["Si", 0.5, 0.3333, 0.1717], ["Si", 0.6667, 0.6667, 0.1717], ["Si", 0.8333, 0.0, 0.1717], ["Si", 0.6667, 0.1667, 0.1717], ["Si", 0.8333, 0.5, 0.1717], ["Si", 0.0, 0.8333, 0.1717], ["Si", 0.0, 0.3333, 0.1717], ["C", 1.0, 0.5, 0.1859], ["C", 0.1667, 0.8333, 0.1859], ["C", 0.0, 0.0, 0.1859], ["C", 0.1667, 0.3333, 0.1859], ["C", 0.3333, 0.6667, 0.1859], ["C", 0.3333, 0.1667, 0.1859], ["C", 0.5, 0.5, 0.1859], ["C", 0.6667, 0.8333, 0.1859], ["C", 0.5, 1.0, 0.1859], ["C", 0.6667, 0.3333, 0.1859], ["C", 0.8333, 0.6667, 0.1859], ["C", 0.8333, 0.1667, 0.1859], ["Si", 1.0, 0.5, 0.2289], ["Si", 0.1667, 0.8333, 0.2289], ["Si", 0.0, 0.0, 0.2289], ["Si", 0.1667, 0.3333, 0.2289], ["Si", 0.3333, 0.6667, 0.2289], ["Si", 0.3333, 0.1667, 0.2289], ["Si", 0.5, 0.5, 0.2289], ["Si", 0.6667, 0.8333, 0.2289], ["Si", 0.5, 1.0, 0.2289], ["Si", 0.6667, 0.3333, 0.2289], ["Si", 0.8333, 0.6667, 0.2289], ["Si", 0.8333, 0.1667, 0.2289], ["C", 0.1667, 0.6667, 0.2432], ["C", 0.3333, 0.0, 0.2432], ["C", 0.1667, 0.1667, 0.2432], ["C", 0.3333, 0.5, 0.2432], ["C", 0.5, 0.8333, 0.2432], ["C", 0.5, 0.3333, 0.2432], ["C", 0.6667, 0.6667, 0.2432], ["C", 0.8333, 0.0, 0.2432], ["C", 0.6667, 0.1667, 0.2432], ["C", 0.8333, 0.5, 0.2432], ["C", 0.0, 0.8333, 0.2432], ["C", 0.0, 0.3333, 0.2432], ["H", 0.1667, 0.6667, 0.2676], ["H", 0.3333, 0.0, 0.2676], ["H", 0.1667, 0.1667, 0.2676], ["H", 0.3333, 0.5, 0.2676], ["H", 0.5, 0.8333, 0.2676], ["H", 0.5, 0.3333, 0.2676], ["H", 0.6667, 0.6667, 0.2676], ["H", 0.8333, 0.0, 0.2676], ["H", 0.6667, 0.1667, 0.2676], ["H", 0.8333, 0.5, 0.2676], ["H", 0.0, 0.8333, 0.2676], ["H", 0.0, 0.3333, 0.2676], ["O", 0.8452, 0.1173, 0.8601], ["Ta", 0.3139, 0.2902, 0.6902], ["O", 0.1022, 0.8993, 0.8184], ["O", 0.7588, 0.5709, 0.8605], ["O", 0.3335, 0.1728, 0.6596], ["O", 0.536, 0.5739, 0.8399], ["Sm", 0.9938, 0.0469, 0.8061], ["Ta", 0.011, 0.7086, 0.8021], ["O", 0.5183, 0.0086, 0.6597], ["O", 0.9076, 0.8166, 0.8885], ["O", 0.4704, 0.4734, 0.6629], ["O", 0.4216, 0.2489, 0.845], ["O", 0.8917, 0.419, 0.7167], ["O", 0.6143, 0.6273, 0.9064], ["O", 0.5983, 0.1417, 0.7142], ["O", 0.7854, 0.4583, 0.9135], ["O", 0.8262, 0.1309, 0.796], ["Ta", 0.8422, 0.3346, 0.935], ["O", 0.4938, 0.0937, 0.7751], ["Sm", 0.6244, 0.3295, 0.7465], ["O", 0.4865, 0.5048, 0.964], ["Sm", 0.6275, 0.4186, 0.8226], ["O", 0.1174, 0.1683, 0.7058], ["O", 0.0235, 0.9826, 0.6585], ["O", 0.9117, 0.8619, 0.7119], ["O", 0.8433, 0.1061, 0.7173], ["O", 0.7146, 0.1729, 0.9075], ["Sm", 0.2845, 0.351, 0.8526], ["O", 0.8118, 0.8656, 0.8394], ["O", 0.8147, 0.654, 0.9632], ["O", 0.9865, 0.4845, 0.66], ["O", 0.2453, 0.0257, 0.914], ["Sm", 0.2834, 0.3704, 0.7634], ["O", 0.1079, 0.1236, 0.7622], ["O", 0.1539, 0.7684, 0.7673], ["O", 0.6968, 0.5112, 0.7128], ["O", 0.5545, 0.8781, 0.717], ["Sm", 0.4577, 0.662, 0.6923], ["O", 0.6866, 0.3585, 0.6596], ["O", 0.2845, 0.8077, 0.8371], ["O", 0.1144, 0.1003, 0.8564], ["Sm", 0.0255, 0.3251, 0.6936], ["Ta", 0.1856, 0.167, 0.9365], ["O", 0.2982, 0.3237, 0.909], ["Ta", 0.6875, 0.6994, 0.868], ["Ta", 0.8249, 0.5073, 0.6858], ["O", 0.0087, 0.6785, 0.7071], ["Sm", 0.6339, 0.7167, 0.7906], ["O", 0.9966, 0.4838, 0.9624], ["O", 0.5528, 0.8822, 0.7927], ["O", 0.6566, 0.8512, 0.6627], ["O", 0.2988, 0.4443, 0.7127], ["Ta", 0.3055, 0.8963, 0.9327], ["O", 0.3371, 0.1841, 0.9636], ["Sm", 0.2273, 0.5196, 0.9259], ["O", 0.274, 0.5537, 0.8688], ["O", 0.0014, 0.5732, 0.8319], ["O", 0.5764, 0.0807, 0.8434], ["O", 0.354, 0.5962, 0.8021], ["O", 0.0292, 0.0127, 0.9647], ["O", 0.1716, 0.8281, 0.6569], ["O", 0.7219, 0.3019, 0.7971], ["O", 0.7264, 0.9083, 0.897], ["O", 0.832, 0.9094, 0.767], ["O", 0.3231, 0.6826, 0.9617], ["O", 0.4044, 0.2768, 0.7255], ["O", 0.0082, 0.0944, 0.9132], ["Sm", 0.9695, 0.6027, 0.8844], ["O", 0.1427, 0.2982, 0.811], ["O", 0.1664, 0.3149, 0.9617], ["O", 0.2658, 0.6825, 0.7245], ["O", 0.9346, 0.5365, 0.7727], ["O", 0.5292, 0.4604, 0.7792], ["Ta", 0.0694, 0.8688, 0.6865], ["O", 0.0918, 0.4256, 0.7531], ["Ta", 0.6577, 0.0361, 0.6902], ["Ta", 0.6391, 0.0181, 0.8807], ["O", 0.3218, 0.661, 0.6582], ["O", 0.447, 0.9563, 0.8963], ["O", 0.5524, 0.8139, 0.8565], ["O", 0.177, 0.3257, 0.6583], ["O", 0.8223, 0.6714, 0.8001], ["Ta", 0.6283, 0.079, 0.8016], ["O", 0.464, 0.9878, 0.9614], ["O", 0.827, 0.1654, 0.6611], ["O", 0.8645, 0.6753, 0.6598], ["O", 0.2212, 0.9677, 0.712], ["Ta", 0.3696, 0.6953, 0.8384], ["O", 0.1912, 0.7224, 0.9105], ["O", 0.8366, 0.1872, 0.9625], ["O", 0.1661, 0.8426, 0.9639], ["Sm", 0.564, 0.4179, 0.9307], ["Ta", 0.0756, 0.5954, 0.7393], ["Sm", 0.8224, 0.8354, 0.938], ["O", 0.6607, 0.8448, 0.9642], ["Sm", 0.297, 0.0139, 0.8565], ["O", 0.6766, 0.3296, 0.9629], ["Ta", 0.9493, 0.0225, 0.7338], ["Sm", 0.3787, 0.9264, 0.7383], ["O", 0.9991, 0.4104, 0.9063], ["Ta", 0.9285, 0.0077, 0.8749], ["Sm", 0.9722, 0.3729, 0.7996]]}, "definitions": "The barrier for holes is the channel's valence edge less the insulator's, and that for electrons is the insulator's conduction edge less the channel's. By our own rule, the glass's valence edge passes over one filled level for every 20 anions, which in oxides usually puts it 0.2 to 0.7 eV under the highest, and with nitrogen can put it further. Its conduction edge passes over up to as many empty levels that are spread over fewer than ten atoms.", "run_times": ["r²SCAN and HSE06 on the channel's crystal in our DFT code (8 atoms): 8 s on 16 vCPUs (Intel Xeon).", "melt, quench and vibrations of the glass with PET-MAD, 6 runs (96 atoms): 1,898 to 2,671 s each on 4 vCPUs (AMD EPYC, Intel Xeon).", "r²SCAN relaxation of the glass in our DFT code, 6 runs (96 atoms): 141 to 667 s each on 16 vCPUs (AMD EPYC, Intel Xeon).", "levels of the glass in our DFT code, once with HSE06 and twice with dielectric-dependent PBE0, 6 runs (96 atoms): 195 to 432 s each on 16 vCPUs (AMD EPYC, Intel Xeon).", "melt and quench of the insulator on the channel with PET-MAD, 10 runs (270 atoms): 697 to 2,764 s each on 16 vCPUs (AMD EPYC, Intel Xeon).", "r²SCAN relaxation of the stack in our DFT code, 10 runs (366 atoms): 215 to 384 s each on 16 vCPUs (AMD EPYC, Intel Xeon)."]}